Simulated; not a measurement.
{"formula": "TiCl2", "space_group": "P-3m1", "property": "refractive index and optical absorption", "method": {"name": "r²SCAN+U+rVV10 by independent particles, moved to HSE06's gap, without excitons, local fields, phonons or spin–orbit coupling", "program": "dft", "known_error": "We have no test on magnets, and in our tests on 54 other crystals with direct gaps over 1.2 eV, it missed the refractive index measured below the gap by 3% on average."}, "notes": ["In a magnet one shift for all transitions is crude, and those within an ion's own shell, which colour many such crystals, are missing. Its magnetic order, with its orbitals, has less symmetry than the given structure, and so adds to any difference between polarisations. Domains, or warmth, would average that part out. Local fields would lower the index and the absorption most for light polarised perpendicular to its layers. In our tests on four layered semiconductors, that index less the one within the layers was 0.2 to 0.6 too high, so a large birefringence may be half the real one, and a small one many times too small or of the wrong sign.", "The onsets share the error of HSE06's gap. In our tests on 44 magnetic insulators of 3d metals, HSE06 missed the measured gap, mostly an edge of absorption, by 0.7 eV on average, and was usually too wide.", "The remaining notes are on the crystal's structure and ground state.", "In our tests on five chlorides and bromides, the gap in r²SCAN with a U was up to 1.5 eV too narrow.", "r²SCAN+U+rVV10 can choose the wrong magnetic order, or give one to a crystal that really has none."], "caution": "Some of these results are doubtful; see the notes after them.", "values": {"refractive_index_at_long_wavelengths": 1.9, "electronic_permittivity": 3.6, "refractive_index_at_589_nm": 1.97, "refractive_index_at_589_nm_by_polarisation": {"across c": 2.03, "along c": 1.84}, "birefringence_at_long_wavelengths": 0.148, "birefringence_at_589_nm": 0.23, "abbe_number": 11, "onset_of_direct_absorption_at_1_per_μm_eV": 2.84, "onset_above_band_gap_eV": 0.22, "onset_of_direct_absorption_at_10_per_μm_eV": 2.87, "direct_absorption_at_589_nm_per_μm": 0, "efficiency_of_an_ideal_solar_cell_0.5_μm_thick_by_direct_absorption_percent": 5.0}, "structure": {"cell": {"a": 3.705, "c": 5.792}, "sites": [["Ti", "1a", 0, 0, 0], ["Cl", "2d", "1/3", "2/3", 0.2416]], "relaxed_in": "r²SCAN+U+rVV10 (U = 1.4 eV on Ti)", "starting_structure": "a calculated one from the Materials Project"}, "ground_state": {"method": "r²SCAN+U+rVV10", "program": "dft", "energy_above_hull_meV_per_atom": 0, "magnetic_order": "antiferromagnetic", "kind_of_order_is_decided_in_this_method": false}, "notes_on_the_results": {"notes": ["Every transition is moved up by 0.59 eV, which makes the least direct gap 2.84 eV, as in HSE06. The band gap in HSE06 is 2.61 eV, and without phonons nothing is absorbed between the two.", "The transition across r²SCAN+U+rVV10's least direct gap is weak: its Kane energy 2|p|²/m is 0.13 eV, as a mean over polarisations (0.20 across c and 0.00 along c). No transition at that point up to 3.0 eV higher has a mean Kane energy of 1 eV. But absorption is strong just above that gap, so the transition across the least direct gap doesn't describe the edge.", "Some polarisation reaches 1 per μm at 2.84 eV, but from 3.36 to 3.52 eV none does, and only at 4.02 eV do they all. By axis, it is first reached at 2.84 eV across c and 4.02 eV along c. In between, the strongest absorption falls back to 0.01 per μm, at 3.45 eV.", "Up to 10 eV, the mean ε₂, smoothed, has peaks of 1.3 at 3.0 eV, 1.0 at 3.9 eV, 0.87 at 5.1 eV and 5.6 at 8.6 eV.", "Sunlight (AM1.5G) offers 4.9 mA/cm² above the band gap of 2.61 eV, of which a film 500 nm thick on a mirror, with no reflection at its front, absorbs 2.3 by direct transitions. With only the radiative loss of a perfect absorber with that gap, a film's efficiency would be 5.0%.", "The order of its spins splits polarisations that the given structure makes alike, so the spread of the onsets is unsure, and the birefringence may owe something to that order.", "A weaker band lies below the main absorption, and the onset at 1 per μm may be either's.", "The remaining notes are on the crystal's structure and ground state.", "The crystal's relaxation moved far from the starting structure.", "The lowest calculated mixture of competing phases rests on the fitted energy of Ti, with which that metal's compounds are usually off by 0.1 eV for each of its atoms, and seldom by over 0.3. Alloys and other metal-rich compounds of Ti are left out in r²SCAN+U+rVV10, and one of them might lower the mixture.", "The magnetic order is undecided, since the states that were compared may fill their orbitals differently.", "In its magnetic order, a distortion strains the crystal by up to 0.6%, which is averaged out in the structure that is given."]}, "run_times": {"this_property": ["HSE06 single point with band energies (6 atoms, 54 k-points, bands at 9 k-points, spin-polarised): 25 s on 16 vCPUs (AMD EPYC).", "r²SCAN+U+rVV10 single point with independent-particle optics, 2 runs (6 atoms, 280 k-points, spin-polarised): 18 s (1 k-point for the optics, 21 empty bands) and 75 s (37 empty bands) on 16 vCPUs (AMD EPYC).", "Together these used 31 vCPU-minutes."]}}